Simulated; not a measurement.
{"formula": "Tl2YNpO6", "space_group": "Fm-3m", "property": "band gap", "method": {"name": "HSE06, without phonons or spin–orbit coupling, but for the values that name the coupling", "program": "dft", "known_error": "In our three tests on gaps that end in an empty f level, HSE06 without spin–orbit coupling lay 0 to 1.1 eV above the measured optical gap."}, "notes": ["The change that spin–orbit coupling makes to the gap is from HSE06 made self-consistent with it.", "The remaining notes are on the crystal's structure and ground state.", "The ground state's two gaps alone don't show whether spin–orbit coupling has inverted the bands."], "structure": {"cell": {"a": 8.594}, "sites": [["Tl", "8c", 0.25, 0.25, 0.25], ["Y", "4a", 0, 0, 0], ["Np", "4b", 0.5, 0.5, 0.5], ["O", "24e", 0.2646, 0, 0]], "relaxed_in": "r²SCAN", "starting_structure": "a calculated one from the Alexandria database"}, "values": {"band_gap_eV": 1.66, "gap_type": "direct", "valence_top_at": "X", "conduction_bottom_at": "X", "least_direct_gap_eV": 1.66, "band_gap_with_spin_orbit_eV": 1.42, "least_direct_gap_with_spin_orbit_eV": 1.42}, "ground_state": {"method": "r²SCAN", "program": "dft", "energy_above_hull_meV_per_atom": 86, "band_gap_eV": 0.34, "band_gap_with_spin_orbit_eV": 0.2, "magnetic_order": "none"}, "run_times": {"this_property": ["HSE06 single point with band energies (10 atoms, 5×5×5 k-mesh, bands at 3 k-points): 47 s on 16 vCPUs (Intel Xeon).", "HSE06+SOC single point with band energies (10 atoms, 5×5×5 k-mesh, bands at 2 k-points): 5.5 min on 16 vCPUs (Intel Xeon).", "Together these used 1.7 vCPU-hours."]}}